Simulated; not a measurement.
{"subject": "Diffusion of Al along the Σ5 (310)[001] symmetric tilt boundary of W (bcc)", "series": ["Solutes and the host's own atoms diffusing along the Σ5 (310)[001] symmetric tilt boundary of W (bcc), in which the moving element changes", "Diffusion of Al along grain boundaries of W (bcc), in which the boundary changes", "Diffusion of Al along the Σ5 (310)[001] symmetric tilt boundary of metals, in which the host changes"], "method": "Plane-wave PAW r²SCAN, at a cutoff of 330 eV, with no spin–orbit coupling, zero-point energy, tunnelling or entropy. The periodic cell has 130 sites and one defect, 9.4 Å from its images. Its size is fixed, as are the atoms at its second boundary, 13.3 Å away. The perfect crystal's cell has 128 sites, and meshes that are about as dense. A learned potential proposed the defect's forms and the hops between them, some of several atoms at once, within about 4.5 Å of the boundary. An optimiser of ours then relaxed on r²SCAN's forces the forms that might be lowest, and the forms and saddles of the lowest routes, aiming at 0.03 eV/Å, on 5 k-points and with a Gaussian smearing of 0.25 eV. Those runs had no spin. Hops in which atoms pass from site to site in a ring round the cell were left out. Each relaxed hop was traced from end to end, in steps that move no atom by more than about 1 Å, so a short one may have no points but its ends and its top. No frequencies were calculated. Each energy is a single point on 26 k-points, with a search for lower electronic states, extrapolated from a smearing of 0.15 eV. There the program solves a few k-points and interpolates to the rest, and the search's trials take a coarser mesh. The other methods are such single points on r²SCAN's deciding structures, on 26 k-points, scaled to their own volume of W: PBEsol (330 eV, lengths × 0.9952) and RPBE (330 eV, lengths × 1.0091). Lengths, charges and moments are r²SCAN's. A route is a chain of hops that carries Al on without end, at least partly along the named direction, and its migration barrier is its highest point over that defect's lowest form. A guest and its vacancy or extra atom travel together, within about half the cell's width, so routes on which they part are left out. Each activation energy counts from the lowest state in its own cell, so where the boundary binds the mover it can have a higher one than the crystal and still carry more. An activation energy adds the cost of forming that defect from the lowest state of Al in the same cell, with the host's atoms taken from or given to the perfect crystal.", "known_errors": "In random cases without a gap, a second search, twice as hard and on another potential, changed the easiest direction's value by 0.03 eV on average (2% of the mean value), and by over 0.1 eV in 4 of 32, and the other direction's by 0.02 eV on average (1% of the mean value), and by over 0.1 eV in 3 of 32. In tests, mostly of metals' grain boundaries, a new search in a cell of about twice the area changed the easiest direction's value by 0.15 eV on average (8% of the mean value), and by over 0.1 eV in 7 of 12, and the other direction's by 0.13 eV on average (6% of the mean value), and by over 0.1 eV in 3 of 11. One ordered boundary or interface at 0 K isn't a real one, which is more disordered and has many routes.", "lab_check": "This sort missed its lab check, of activation energies in metals. Differences between guests in one metal were off by 0.41 eV, or 148% of their measured size. Differences between metals' self-diffusion were off by 0.50 eV, or 54% of their measured size. Most guests' measurements are of the triple product, which includes segregation, and were compared with the route's top over the guest in the perfect crystal. The median of three of our higher-energy boundaries stood for a polycrystal. Each was taken in its easiest direction, though a real polycrystal needs the harder ones too.", "clean_boundary": {"method": "r²SCAN", "crystal": "bcc", "sigma": 5, "disorientation_deg": 36.87, "energy_J_m2": 2.387, "excess_volume_A": 0.31, "work_of_separation_J_m2": 5.77, "roomiest_hole_radius_A": 2.23, "roomiest_hole_radius_in_the_bulk_A": 1.77, "repeat_in_coincidence_cells": 1, "found_by": "A search of 2,115 trials on interatomic potentials, ranked by the learned PET-MAD, varied the grains' slide, the boundary's number of atoms and its repeat, at the crystal's composition. r²SCAN relaxed the lowest candidates, and this is the lowest of those that ended soundly, or the simplest that ties with it."}, "in_the_perfect_crystal": [{"defect": "Al on a site", "searched": {"PET-MAD": {"starts": 5, "forms": 1}, "r²SCAN": {"forms": 1}}, "forms": [{"form": "A", "Al": {"neighbours_A": {"W": [2.77, 2.77, 2.77, 2.77, 2.77, 2.77, 2.77, 2.77, 3.13, 3.13, 3.13, 3.13, 3.13, 3.13]}, "next_atom_beyond_those_A": 4.48, "Voronoi_volume_A3": 16.1, "from_the_nearest_W_site_A": 0.0, "Bader_charge_e": 1.59}, "over_the_lowest_form_eV": {"r²SCAN": 0.0}}], "lowest_form_over_the_lowest_state_of_Al_here_eV": {"r²SCAN": 0.0, "PBEsol": 0.0, "RPBE": 0.0}}, {"defect": "Al in place of W, with one W vacancy", "searched": {"PET-MAD": {"starts": 25, "forms": 6, "paths": 15}, "r²SCAN": {"forms": 2, "paths": 2, "further_tops_looked_at": 1}}, "forms": [{"form": "A", "Al": {"neighbours_A": {"W": [2.73, 2.73, 2.73, 2.8, 2.8, 2.8, 2.9, 3.03, 3.03, 3.03, 3.23, 3.23, 3.24]}, "next_atom_beyond_those_A": 4.32, "Voronoi_volume_A3": 17.9, "from_the_nearest_W_site_A": 0.16, "Bader_charge_e": 1.47}, "emptiest_W_site_before_it_was_emptied": {"neighbours_A": {"W": [2.74, 2.74, 2.74, 2.74, 2.74, 2.74, 2.74, 2.74, 3.17, 3.17, 3.17, 3.17, 3.17, 3.17]}, "next_atom_beyond_those_A": 4.48, "Voronoi_volume_A3": 15.9}, "nearest_atom_to_that_site_now_A": 2.58, "Al_to_that_A": 2.58, "over_the_lowest_form_eV": {"r²SCAN": 0.0}}, {"form": "B", "Al": {"neighbours_A": {"W": [2.76, 2.76, 2.76, 2.76, 2.77, 2.77, 2.77, 2.77, 3.12, 3.12, 3.12, 3.13, 3.14]}, "next_atom_beyond_those_A": 4.46, "Voronoi_volume_A3": 16.4, "from_the_nearest_W_site_A": 0.01, "Bader_charge_e": 1.46}, "emptiest_W_site_before_it_was_emptied": {"neighbours_A": {"W": [2.74, 2.74, 2.74, 2.74, 2.74, 2.74, 2.74, 2.74, 3.17, 3.17, 3.17, 3.17, 3.17, 3.17]}, "next_atom_beyond_those_A": 4.48, "Voronoi_volume_A3": 15.9}, "nearest_atom_to_that_site_now_A": 2.71, "Al_to_that_A": 3.16, "over_the_lowest_form_eV": {"r²SCAN": 0.46}}], "lowest_form_over_the_lowest_state_of_Al_here_eV": {"r²SCAN": 3.38, "PBEsol": 3.24, "RPBE": 3.02}, "main_hops": [{"hop": 1, "between_forms": ["A", "A"], "atoms_that_move_A": [["Al", 2.42]], "Al_at_the_top": {"neighbours_A": {"W": [2.66, 2.66, 2.66, 2.66, 2.66, 2.66]}, "next_atom_beyond_those_A": 3.41, "Voronoi_volume_A3": 19.5, "Bader_charge_e": 1.74}, "top_over_its_two_ends_eV": {"r²SCAN": [0.67, 0.67]}, "top_over_the_lowest_form_eV": {"r²SCAN": 0.67}}, {"hop": 2, "between_forms": ["A", "B"], "atoms_that_move_A": [["W", 2.69]], "W_at_the_top": {"neighbours_A": {"W": [2.65, 2.66, 2.68, 2.7, 2.7], "Al": [2.69]}, "next_atom_beyond_those_A": 3.28, "Voronoi_volume_A3": 19.5, "Bader_charge_e": -0.21}, "top_over_its_two_ends_eV": {"r²SCAN": [2.13, 1.67]}, "top_over_the_lowest_form_eV": {"r²SCAN": 2.13}}], "lowest_route_in_any_direction": {"hops_in_a_repeat": 5, "repeat_A": 2.74, "highest_hop": 2, "migration_barrier_eV": {"r²SCAN": 2.13, "PBEsol": 1.97, "RPBE": 1.9}}}, {"defect": "Al as an interstitial, or on a site beside an interstitial W atom", "not_calculated": "The learned potential put this defect's forms, and any routes that it found, over 1 eV above another's."}], "at_the_boundary": [{"defect": "Al on a site", "searched": {"PET-MAD": {"starts": 21, "forms": 5}, "r²SCAN": {"forms": 3}}, "forms": [{"form": "A", "Al": {"height_A": 1.29, "neighbours_A": {"W": [2.59, 2.66, 2.68, 2.71, 2.73, 2.74]}, "next_atom_beyond_those_A": 3.02, "Voronoi_volume_A3": 16.8, "from_the_nearest_W_site_A": 0.12, "Bader_charge_e": 1.58}, "over_the_lowest_form_eV": {"r²SCAN": 0.0}}], "lowest_form_over_the_lowest_state_of_Al_here_eV": {"r²SCAN": 0.0, "PBEsol": 0.0, "RPBE": 0.0}}, {"defect": "Al in place of W, with one W vacancy", "not_calculated": "The learned potential put this defect's forms, and any routes that it found, over 1 eV above another's."}, {"defect": "Al as an interstitial, or on a site beside an interstitial W atom", "searched": {"PET-MAD": {"starts": 155, "forms": 42, "paths": 334}, "r²SCAN": {"forms": 3, "paths": 3, "further_tops_looked_at": 3}}, "forms": [{"form": "A", "Al": {"height_A": 0.0, "neighbours_A": {"W": [2.4, 2.4, 2.49, 2.49, 2.54, 2.54, 2.55, 2.55, 3.04]}, "next_atom_beyond_those_A": 3.78, "Voronoi_volume_A3": 12.8, "from_the_nearest_W_site_A": 2.06, "Bader_charge_e": 1.79}, "over_the_lowest_form_eV": {"r²SCAN": 0.0}}, {"form": "B", "Al": {"height_A": 1.28, "neighbours_A": {"W": [2.41, 2.41, 2.61, 2.62, 2.64, 2.69, 2.71, 2.81, 2.88]}, "next_atom_beyond_those_A": 3.37, "Voronoi_volume_A3": 14.6, "from_the_nearest_W_site_A": 0.9, "Bader_charge_e": 1.77}, "W_atom_farthest_off_a_site": {"height_A": 0.36, "neighbours_A": {"Al": [2.41], "W": [2.44, 2.55, 2.55, 2.61, 2.67, 2.79, 2.85, 3.01]}, "next_atom_beyond_those_A": 3.32, "Voronoi_volume_A3": 14.5, "from_the_nearest_W_site_A": 1.58}, "Al_to_that_A": 2.41, "host_atoms_well_off_their_sites": 1, "over_the_lowest_form_eV": {"r²SCAN": 1.02}}], "lowest_form_over_the_lowest_state_of_Al_here_eV": {"r²SCAN": 1.25, "PBEsol": 1.3, "RPBE": 1.22}, "main_hops": [{"hop": 1, "between_forms": ["A", "B"], "atoms_that_move_A": [["Al", 2.5], ["W", 1.65]], "Al_at_the_top": {"height_A": 0.81, "neighbours_A": {"W": [2.44, 2.46, 2.47, 2.59, 2.62, 2.63]}, "next_atom_beyond_those_A": 2.99, "Voronoi_volume_A3": 15.9, "Bader_charge_e": 1.54}, "top_over_its_two_ends_eV": {"r²SCAN": [2.23, 1.21]}, "top_over_the_lowest_form_eV": {"r²SCAN": 2.23}}], "lowest_route_along_[001]": {"hops_in_a_repeat": 3, "repeat_A": {"[001]": 1.58, "[1-30]": 5.01}, "highest_hop": 1, "migration_barrier_eV": {"r²SCAN": 2.23, "PBEsol": 1.8, "RPBE": 1.86}}, "lowest_route_along_[1-30]": {"hops_in_a_repeat": 3, "repeat_A": {"[001]": 1.58, "[1-30]": 5.01}, "highest_hop": 1, "migration_barrier_eV": {"r²SCAN": 2.23, "PBEsol": 1.8, "RPBE": 1.86}}}], "result": {"in the perfect crystal": {"carried_in_r²SCAN_by": "Al in place of W, with one W vacancy", "activation_energy_eV": {"r²SCAN": 5.51, "PBEsol": 5.21, "RPBE": 4.92}}, "along [001]": {"carried_in_r²SCAN_by": "Al as an interstitial, or on a site beside an interstitial W atom", "activation_energy_eV": {"r²SCAN": 3.49, "PBEsol": 3.1, "RPBE": 3.08}}, "along [1-30]": {"carried_in_r²SCAN_by": "Al as an interstitial, or on a site beside an interstitial W atom", "activation_energy_eV": {"r²SCAN": 3.49, "PBEsol": 3.1, "RPBE": 3.08}}, "segregation_energy_eV_negative_if_bound": {"r²SCAN": -0.41, "PBEsol": -0.36, "RPBE": -0.36}, "easiest_top_over_the_lowest_state_in_the_perfect_crystal_eV": {"r²SCAN": 3.07, "PBEsol": 2.74, "RPBE": 2.72}, "easiest_direction_less_the_perfect_crystal_eV": {"r²SCAN": -2.02, "PBEsol": -2.12, "RPBE": -1.84}, "agreement": "The methods agree on the sign. In r²SCAN, PBEsol and RPBE the activation energy is lower along the boundary. They span 0.28 eV, or 13% of the largest.", "with_the_segregation_energy_counted": {"about": "That difference plus the segregation energy is the change in the activation energy of the flux of Al, while it's dilute and in equilibrium with the perfect crystal. A strongly bound one soon fills its sites, and then gains less.", "easiest_direction_less_the_perfect_crystal_eV": {"r²SCAN": -2.43, "PBEsol": -2.48, "RPBE": -2.21}, "agreement": "The methods agree on the sign. In r²SCAN, PBEsol and RPBE that flux has a lower activation energy along the boundary. They span 0.27 eV, or 11% of the largest."}, "log10_rates": {"about": "The common logarithm of (kT/h) exp(−E/kT), per second, with that activation energy as E. The prefactor is assumed, and entropies and correlation are left out, so it may be off by a few powers of ten.", "at_100_C": {"easiest direction": {"r²SCAN": -34.2, "PBEsol": -29.0, "RPBE": -28.7, "spread": 5.5}, "perfect crystal": {"r²SCAN": -61.5, "PBEsol": -57.5, "RPBE": -53.6, "spread": 7.9}}, "at_400_C": {"easiest direction": {"r²SCAN": -13.0, "PBEsol": -10.1, "RPBE": -9.9, "spread": 3.1}, "perfect crystal": {"r²SCAN": -28.1, "PBEsol": -25.9, "RPBE": -23.7, "spread": 4.4}}}}, "structures": {"of": "Al as an interstitial, or on a site beside an interstitial W atom, at the boundary, relaxed in r²SCAN", "cell_A": [[7.9225, 5.0106, 0.0], [-7.9225, 5.0106, 0.0], [0.0, 0.0, 26.6772]], "boundary_at_z_A": 13.34, "symbols": "W W W W W W W W W W W W W W W W W W W W W W W W W W W W W W W W W W W W W W W W W W W W W W W W W W W W W W W W W W W W W W W W W W W W W W W W W W W W W W W W W W W W W W W W W W W W W W W W W W W W W W W W W W W W W W W W W W W W W W W W W W W W W W W W W W Al", "lowest_form_A": [[-1.58, 9.49, 0.0], [-1.21, 6.52, 1.23], [-1.96, 6.52, 25.45], [1.58, 9.49, 0.0], [1.96, 6.52, 1.23], [1.21, 6.52, 25.45], [3.17, 4.48, 0.0], [3.54, 1.51, 1.23], [2.8, 1.51, 25.45], [4.75, 9.49, 0.0], [5.13, 6.52, 1.23], [4.38, 6.52, 25.45], [7.92, 9.49, 0.0], [8.3, 6.52, 1.23], [7.55, 6.52, 25.45], [-2.88, 8.52, 2.14], [-2.88, 5.5, 3.15], [-1.3, 7.52, 4.16], [-2.9, 9.52, 5.14], [-2.9, 6.51, 6.13], [-1.32, 8.51, 7.15], [-4.51, 5.51, 8.13], [-2.91, 7.5, 9.13], [-1.34, 9.51, 10.14], [-1.33, 6.51, 11.17], [-2.87, 8.48, 12.08], [-3.19, 5.55, 13.33], [-3.47, 8.5, 14.6], [-1.83, 6.49, 15.5], [-1.83, 9.51, 16.54], [-3.42, 7.5, 17.55], [-1.85, 5.5, 18.53], [-1.85, 8.51, 19.53], [-3.44, 6.51, 20.54], [-0.28, 9.52, 21.54], [-1.87, 7.52, 22.52], [-3.46, 5.5, 23.53], [-3.46, 8.52, 24.54], [0.29, 8.52, 2.14], [0.29, 5.5, 3.15], [1.87, 7.52, 4.16], [0.27, 9.52, 5.14], [0.27, 6.51, 6.14], [1.85, 8.51, 7.15], [-1.33, 5.51, 8.13], [0.26, 7.5, 9.13], [1.83, 9.51, 10.14], [1.83, 6.49, 11.18], [0.31, 8.49, 12.09], [-0.0, 5.42, 13.34], [-0.32, 8.5, 14.59], [1.32, 6.51, 15.51], [1.34, 9.51, 16.53], [-0.26, 7.5, 17.54], [1.32, 5.51, 18.54], [1.32, 8.52, 19.53], [-0.27, 6.51, 20.54], [2.89, 9.52, 21.53], [1.3, 7.52, 22.52], [-0.29, 5.5, 23.53], [-0.29, 8.52, 24.54], [1.87, 3.51, 2.14], [1.88, 0.49, 3.15], [3.45, 2.51, 4.16], [1.86, 4.51, 5.14], [1.85, 1.5, 6.13], [3.43, 3.51, 7.14], [0.25, 0.49, 8.13], [1.84, 2.5, 9.12], [3.42, 4.51, 10.15], [3.4, 1.49, 11.17], [1.89, 3.52, 12.08], [1.64, 0.44, 13.35], [1.48, 3.6, 14.77], [2.94, 1.47, 15.52], [2.97, 4.55, 16.6], [1.34, 2.5, 17.58], [2.91, 0.49, 18.54], [2.91, 3.51, 19.54], [1.32, 1.5, 20.55], [4.48, 4.51, 21.54], [2.88, 2.51, 22.52], [1.29, 0.49, 23.53], [1.3, 3.51, 24.54], [3.46, 8.52, 2.13], [3.46, 5.5, 3.15], [5.04, 7.52, 4.16], [3.44, 9.52, 5.14], [3.44, 6.51, 6.14], [5.01, 8.52, 7.14], [1.84, 5.5, 8.14], [3.41, 7.5, 9.13], [4.95, 9.56, 10.08], [4.98, 6.48, 11.15], [3.46, 8.5, 12.08], [3.19, 5.55, 13.34], [2.87, 8.48, 14.6], [4.52, 6.51, 15.51], [4.5, 9.52, 16.53], [2.91, 7.5, 17.55], [4.51, 5.51, 18.55], [4.49, 8.52, 19.53], [2.9, 6.51, 20.55], [6.06, 9.52, 21.53], [4.47, 7.52, 22.52], [2.88, 5.5, 23.53], [2.88, 8.52, 24.54], [6.62, 8.52, 2.13], [6.63, 5.5, 3.15], [8.2, 7.52, 4.16], [6.61, 9.52, 5.14], [6.61, 6.51, 6.13], [8.19, 8.51, 7.14], [5.01, 5.5, 8.14], [6.58, 7.5, 9.1], [8.17, 9.53, 10.12], [8.15, 6.47, 11.04], [6.44, 8.61, 11.9], [6.28, 5.45, 13.33], [6.03, 8.53, 14.6], [7.69, 6.47, 15.64], [7.67, 9.53, 16.56], [6.08, 7.51, 17.56], [7.67, 5.5, 18.55], [7.66, 8.52, 19.54], [6.07, 6.51, 20.54], [9.23, 9.52, 21.54], [7.64, 7.52, 22.52], [6.05, 5.5, 23.53], [6.05, 8.52, 24.54], [0.0, 2.38, 13.34]], "top_of_the_easiest_route_A": [[-1.58, 9.49, 0.0], [-1.21, 6.52, 1.23], [-1.96, 6.52, 25.45], [1.58, 9.49, 0.0], [1.96, 6.52, 1.23], [1.21, 6.52, 25.45], [3.17, 4.48, 0.0], [3.54, 1.51, 1.23], [2.8, 1.51, 25.45], [4.75, 9.49, 0.0], [5.13, 6.52, 1.23], [4.38, 6.52, 25.45], [7.92, 9.49, 0.0], [8.3, 6.52, 1.23], [7.55, 6.52, 25.45], [-2.89, 8.54, 2.13], [-2.89, 5.53, 3.15], [-1.32, 7.56, 4.15], [-2.92, 9.57, 5.14], [-2.93, 6.57, 6.13], [-1.35, 8.59, 7.14], [-4.55, 5.6, 8.12], [-2.96, 7.6, 9.12], [-1.39, 9.62, 10.14], [-1.38, 6.63, 11.11], [-2.94, 8.57, 12.11], [-3.15, 5.66, 13.31], [-3.31, 8.5, 14.66], [-1.74, 6.34, 15.5], [-1.77, 9.44, 16.59], [-3.34, 7.39, 17.56], [-1.81, 5.41, 18.52], [-1.81, 8.44, 19.55], [-3.41, 6.44, 20.54], [-0.25, 9.47, 21.54], [-1.85, 7.48, 22.52], [-3.45, 5.47, 23.53], [-3.45, 8.51, 24.55], [0.28, 8.54, 2.13], [0.28, 5.53, 3.15], [1.85, 7.56, 4.15], [0.25, 9.57, 5.14], [0.24, 6.57, 6.13], [1.82, 8.59, 7.13], [-1.36, 5.6, 8.11], [0.22, 7.6, 9.12], [1.77, 9.65, 10.11], [1.8, 6.63, 11.14], [0.25, 8.63, 12.06], [0.15, 5.97, 13.2], [-0.28, 8.42, 14.61], [1.37, 6.35, 15.58], [1.35, 9.46, 16.56], [-0.22, 7.42, 17.55], [1.35, 5.43, 18.58], [1.35, 8.45, 19.54], [-0.25, 6.45, 20.54], [2.92, 9.47, 21.53], [1.32, 7.48, 22.52], [-0.28, 5.47, 23.53], [-0.28, 8.51, 24.55], [1.86, 3.53, 2.13], [1.86, 0.52, 3.15], [3.43, 2.55, 4.15], [1.84, 4.56, 5.14], [1.82, 1.56, 6.13], [3.4, 3.58, 7.14], [0.21, 0.58, 8.14], [1.8, 2.59, 9.13], [3.37, 4.6, 10.15], [3.34, 1.62, 11.16], [1.67, 3.6, 12.07], [1.57, 0.7, 13.32], [1.9, 3.49, 14.63], [3.06, 1.33, 15.54], [3.01, 4.41, 16.7], [1.4, 2.4, 17.55], [2.96, 0.41, 18.53], [2.94, 3.42, 19.57], [1.35, 1.44, 20.54], [4.5, 4.46, 21.55], [2.9, 2.47, 22.53], [1.31, 0.46, 23.53], [1.3, 3.5, 24.55], [3.44, 8.54, 2.13], [3.45, 5.52, 3.15], [5.02, 7.56, 4.15], [3.42, 9.57, 5.14], [3.41, 6.57, 6.13], [4.99, 8.59, 7.13], [1.82, 5.59, 8.13], [3.38, 7.59, 9.11], [4.93, 9.65, 10.07], [4.94, 6.59, 11.14], [3.35, 8.67, 11.99], [3.25, 5.61, 13.27], [2.56, 8.44, 14.47], [4.45, 6.31, 15.65], [4.55, 9.37, 16.44], [2.92, 7.43, 17.56], [4.54, 5.43, 18.59], [4.52, 8.44, 19.52], [2.92, 6.46, 20.56], [6.08, 9.47, 21.54], [4.49, 7.48, 22.52], [2.89, 5.47, 23.54], [2.88, 8.51, 24.54], [6.61, 8.54, 2.13], [6.62, 5.52, 3.15], [8.19, 7.56, 4.15], [6.59, 9.57, 5.13], [6.58, 6.57, 6.13], [8.16, 8.59, 7.13], [4.97, 5.58, 8.14], [6.54, 7.59, 9.1], [8.14, 9.65, 10.09], [8.07, 6.62, 11.15], [6.49, 8.71, 11.87], [6.43, 5.57, 13.28], [5.09, 7.91, 13.87], [7.77, 6.43, 15.54], [7.78, 9.42, 16.58], [6.13, 7.43, 17.5], [7.7, 5.44, 18.56], [7.69, 8.44, 19.54], [6.1, 6.46, 20.54], [9.25, 9.47, 21.54], [7.66, 7.48, 22.52], [6.06, 5.47, 23.53], [6.05, 8.51, 24.54], [-0.49, 3.62, 14.15]]}, "run_times": ["search for forms and paths on the learned potential PET-MAD, 13 runs (127 to 131 atoms): 2 to 3,370 s each on 8 vCPUs (AMD EPYC, Intel Xeon).", "search for forms and paths on the learned potential PET-MAD, 2 runs (129 to 131 atoms): 1,956 to 2,707 s each on 16 vCPUs (AMD EPYC).", "force constants on the learned potential PET-MAD, from which DFT's optimiser starts, 5 runs (130 to 131 atoms): 40 to 84 s each on 8 vCPUs (AMD EPYC, Intel Xeon).", "r²SCAN relaxations of forms, paths and saddles in the DFT code, 6 runs (130 to 131 atoms): 12 to 51 s each on one H100.", "r²SCAN single point, with a search for lower electronic states, in the DFT code, 9 runs (127 to 131 atoms): 27 to 44 s each on one H100.", "PBEsol stresses of the perfect crystal, for its lattice, in the DFT code (1 atoms): 4 s on 16 vCPUs (AMD EPYC).", "PBEsol single point, with a search for lower electronic states, in the DFT code, 6 runs (127 to 131 atoms): 13 to 25 s each on one H100.", "RPBE stresses of the perfect crystal, for its lattice, in the DFT code (1 atoms): 5 s on 16 vCPUs (AMD EPYC).", "RPBE single point, with a search for lower electronic states, in the DFT code, 6 runs (127 to 131 atoms): 14 to 24 s each on one H100.", "r²SCAN single point, with a search for lower electronic states, in the DFT code, 2 runs (128 to 130 atoms): 241 to 493 s each on 16 vCPUs (AMD EPYC).", "PBEsol single point, with a search for lower electronic states, in the DFT code, 2 runs (128 to 130 atoms): 88 to 247 s each on 16 vCPUs (AMD EPYC).", "RPBE single point, with a search for lower electronic states, in the DFT code, 2 runs (128 to 130 atoms): 81 to 283 s each on 16 vCPUs (AMD EPYC).", "r²SCAN relaxations of forms, paths and saddles in the DFT code, 5 runs (127 to 128 atoms): 210 to 758 s each on 8 vCPUs (AMD EPYC 9755)."]}